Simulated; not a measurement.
{"formula": "Eu(CO3)F", "space_group": "C2", "property": "orbital make-up of the electronic states", "method": {"name": "r²SCAN, with Löwdin's projections of the states", "program": "our DFT code", "known_error": "In our tests on 61 crystals, our DFT code and VASP agreed within 0.05 eV on a centre and 1 point on a share nine times in ten, but another choice of orbitals often changes a share by 10 to 60% of itself, and typically moves a centre by 0.1 eV, or by 0.3 for an early metal's d and 0.7 for a metal's p."}, "notes": ["Our DFT code projects the states on free atoms' orbitals, made orthogonal by Löwdin's method, and our own script averages over energy, so counts and shares are approximate.", "A shell's centre is the mean energy of the middle 80% of its filled states, over all its element's atoms, and its marks are the means around their 10% and 90% points. Its count includes its share of the bonds, so a formally empty shell has one too.", "What a shell has below the lowest energy that is counted, as in the 2s bands of N, O and F, is left out, so its count can be short.", "Energies are from the valence-band top, and states are counted down to −12 eV. A shell may have gaps between its marks, so its centre is a mean and needn't be a level. Weight in a distant band can pull a mark far out, and the centre too.", "The shares of the highest filled and the lowest empty state are means over any states that are degenerate with them. Those within 0.3 eV can differ, since a flatter band nearby can outweigh that state.", "The rest of the states lies in shells that aren't named, such as most elements' outer s, or in no orbital, as between the atoms. Most metals' empty p shells aren't projected on, so their neighbours' counts and shares take in part of that weight.", "The d shell of Eu is wide enough to take in part of the neighbours' states, so its weight in the filled states can be too high.", "These states are calculated without spin–orbit coupling, which would split Eu 4f.", "The remaining notes are on the crystal's structure and ground state.", "r²SCAN puts Eu's filled 4f levels too high, which narrows the gap of a compound of divalent Eu or closes it, and its volume can be 5% too small. It also binds trivalent Eu too weakly, by about 0.6 eV for each Eu atom beyond its usual error, in our test against measurement.", "Beside the open 4f shell of trivalent Ce, Eu or Yb, the gap in r²SCAN usually opens at the 4f levels, and was 4 to 8 times too narrow in our tests on five oxides.", "r²SCAN can choose the wrong magnetic order, or give one to a crystal that really has none."], "caution": "The crystal's structure or ground state is in some doubt; see the notes after the results.", "structure": {"cell": {"a": 15.547, "b": 7.04, "c": 9.681, "beta": 128.35}, "sites": [["Eu", "4c", 0.0001, 0, 0.2515], ["Eu", "4c", 0.1635, 0.5082, 0.4276], ["Eu", "4c", 0.1639, 0.5082, 0.9293], ["C", "2a", 0, 0.2711, 0], ["C", "2b", 0, 0.2651, 0.5], ["C", "4c", 0.1999, 0.8725, 0.6997], ["C", "4c", 0.2007, 0.8713, 0.2007], ["O", "2a", 0, 0.0878, 0], ["O", "2b", 0, 0.0819, 0.5], ["O", "4c", 0.0027, 0.3502, 0.3868], ["O", "4c", 0.0026, 0.3573, 0.8869], ["O", "4c", 0.1488, 0.8189, 0.5414], ["O", "4c", 0.1498, 0.8182, 0.0423], ["O", "4c", 0.1655, 0.8391, 0.2879], ["O", "4c", 0.1649, 0.8411, 0.7875], ["O", "4c", 0.2079, 0.4621, 0.72], ["O", "4c", 0.2087, 0.4629, 0.2214], ["F", "4c", 0.0004, 0.6706, 0.7488], ["F", "4c", 0.167, 0.1719, 0.4159], ["F", "4c", 0.1668, 0.1721, 0.9182]], "relaxed_in": "r²SCAN", "starting_structure": "a guess, made by putting other elements into another crystal's structure, and relaxing or resizing it with learned potentials"}, "values": {"filled_shells": {"Eu 5d": {"electrons_per_atom": 1.0, "centre_eV": -4.23, "lower_mark_eV": -7.3, "upper_mark_eV": -1.4}, "Eu 4f": {"electrons_per_atom": 6.2, "centre_eV": -0.99, "lower_mark_eV": -1.7, "upper_mark_eV": -0.5}, "C 2p": {"electrons_per_atom": 1.4, "centre_eV": -6.11, "lower_mark_eV": -6.9, "upper_mark_eV": -5.0}, "O 2p": {"electrons_per_atom": 4.7, "centre_eV": -3.26, "lower_mark_eV": -7.2, "upper_mark_eV": -0.8}, "F 2p": {"electrons_per_atom": 5.5, "centre_eV": -3.77, "lower_mark_eV": -4.5, "upper_mark_eV": -2.5}}, "shares_within_0.3_eV_of_the_valence_band_top_percent": {"O 2p": 57, "Eu 4f": 38, "F 2p": 2, "Eu 5d": 1, "the rest": 1}, "shares_within_0.3_eV_of_the_conduction_band_bottom_percent": {"Eu 4f": 82, "O 2p": 14, "F 2p": 2, "the rest": 1}, "shares_of_the_highest_filled_state_percent": {"O 2p": 48, "Eu 4f": 48, "F 2p": 3, "Eu 5d": 1, "the rest": 1}, "shares_of_the_lowest_empty_state_percent": {"Eu 4f": 95, "O 2p": 2, "F 2p": 1, "the rest": 1}, "other_spins_edge_below_the_valence_band_top_eV": 0.24, "other_spins_edge_above_the_conduction_band_bottom_eV": 4.19, "top_and_bottom_have_opposite_spins": false}, "ground_state": {"method": "r²SCAN", "program": "our DFT code", "energy_above_hull_meV_per_atom": 0, "magnetic_order": "ferromagnetic", "kind_of_order_is_decided_in_this_method": false}, "notes_on_the_results": {"notes": ["The remaining notes are on the crystal's structure and ground state.", "The crystal's relaxation began in space group P-62m with 18 atoms in the primitive cell, and didn't keep that symmetry.", "Its Eu has a moment of about 6 μB, which marks it as trivalent, or nearly so. The real trivalent ion has no moment in its ground state, since its orbital moment, which is left out here, cancels its spin. r²SCAN also puts its one empty majority-spin 4f level at or just above the Fermi level, which closes any real gap or makes it far too narrow."]}, "run_times": {"this_property": ["Our DFT code, r²SCAN single point with density of states (72 atoms, 75 k-points, 324-point k-mesh for the density of states, spin-polarised): 46 min on 16 vCPUs (AMD EPYC)."]}}